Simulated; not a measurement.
{"formula": "CaAgF6", "space_group": "P-1", "property": "band gap", "method": {"name": "HSE06, without phonons or spin–orbit coupling", "program": "dft", "known_error": "We have no test on such magnets, and in our tests on 44 magnetic insulators of 3d metals HSE06 missed the measured gap by 0.7 eV on average."}, "notes": ["Whether the gap is direct is judged in the zone of the magnetic cell, which is twice as large as the crystal's primitive cell and folds its bands.", "The remaining notes are on the crystal's structure and ground state.", "r²SCAN can choose the wrong magnetic order, or give one to a crystal that really has none."], "caution": "The crystal's structure or ground state is in some doubt; see the notes after the results.", "structure": {"cell": {"a": 4.275, "b": 5.559, "c": 5.258, "alpha": 97.32, "beta": 101.73, "gamma": 111.82}, "sites": [["Ag", "1a", 0, 0, 0], ["Ca", "1g", 0, 0.5, 0.5], ["F", "2i", 0.2595, 0.9462, 0.7589], ["F", "2i", 0.0771, 0.7378, 0.1805], ["F", "2i", 0.38, 0.3412, 0.2926]], "relaxed_in": "r²SCAN", "starting_structure": "a calculated one from the Alexandria database"}, "values": {"band_gap_eV": 2.2, "gap_type": "indirect", "least_direct_gap_eV": 2.29, "sizes_of_the_largest_moments_within_atomic_spheres_μB": {"Ag": 0.37, "F": 0.22}}, "ground_state": {"method": "r²SCAN", "program": "dft", "energy_above_hull_meV_per_atom": 37, "band_gap_eV": 0.9, "magnetic_order": "antiferromagnetic"}, "notes_on_the_results": {"notes": ["The remaining notes are on the crystal's structure and ground state.", "The crystal's relaxation moved far from the starting structure."]}, "run_times": {"this_property": ["HSE06 single point with band energies (16 atoms, 36 k-points, bands at 12 k-points, spin-polarised): 33 s on 16 vCPUs (AMD EPYC)."]}}